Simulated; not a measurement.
{"formula": "CsPa2Cl8", "space_group": "P-1", "property": "Bader charges", "method": {"name": "r²SCAN+rVV10, with Bader's analysis of the density", "program": "our DFT code", "known_error": "In our tests on over 100 crystals, our DFT code's and VASP's mean charges of an element differed by 0.01 e in the median, and by about 0.3 e at most, in perchlorates, where our DFT code's match a calculation with all the electrons."}, "notes": ["A Bader charge is not an oxidation state: in a salt it's usually smaller, and in an alloy it also counts how the atoms share the space.", "Our own script averages the atoms' charges, and gives any maximum of the density on a bond between two like atoms of a non-metal or metalloid to those atoms.", "The values leave out spin–orbit coupling.", "The remaining notes are on the crystal's structure and ground state.", "Few compounds of Pa have been made, so a missing competing phase is likelier than usual.", "A partly filled 5f shell has several states in r²SCAN, and a calculation can end in one that is up to 0.1 eV per atom above the lowest, with another gap and another ranking of the magnetic orders. An order of the 5f electrons can distort a crystal far more here than it really does: in our tests it strained a cubic one by 3.5%.", "r²SCAN puts the filled 5f levels of protactinium too high and the empty ones too low, so the real gap may be much wider than r²SCAN's, as it was by 1.5 to 2 eV in our tests of three dioxides.", "r²SCAN+rVV10 can choose the wrong magnetic order, or give one to a crystal that really has none."], "caution": "The crystal's structure or ground state is in some doubt; see the notes after the results.", "structure": {"cell": {"a": 6.614, "b": 6.638, "c": 8.693, "alpha": 110.13, "beta": 94.74, "gamma": 99.91}, "sites": [["Cs", "1a", 0, 0, 0], ["Pa", "2i", 0.3047, 0.2339, 0.5657], ["Cl", "2i", 0.0972, 0.8425, 0.5949], ["Cl", "2i", 0.1845, 0.4427, 0.845], ["Cl", "2i", 0.3396, 0.428, 0.325], ["Cl", "2i", 0.3919, 0.9155, 0.2847]], "relaxed_in": "r²SCAN+rVV10", "starting_structure": "a calculated one from the Alexandria database"}, "values": {"mean_charges_e": {"Cs": 0.9, "Pa": 2.36, "Cl": -0.7}, "mean_basin_volumes_Å3": {"Cs": 38.1, "Pa": 20.4, "Cl": 31.8}}, "ground_state": {"method": "r²SCAN+rVV10", "program": "our DFT code", "energy_above_hull_meV_per_atom": 25, "magnetic_order": "ferromagnetic", "kind_of_order_is_decided_in_this_method": false}, "notes_on_the_results": {"notes": ["The basins leave out 4% of the cell, where the density is under 0.001 electrons per bohr³.", "The remaining notes are on the crystal's structure and ground state.", "The crystal's relaxation began in space group C2/m with 11 atoms in the primitive cell, and didn't keep that symmetry.", "The ground state's moments on protactinium are the spins alone, without the orbital moments that spin–orbit coupling brings. The real moments on protactinium, and their order, may be quite different, or they may vanish.", "The magnetic order is undecided, since an order that lay near or below parallel spins in rougher runs has no final run on this structure."]}, "run_times": {"this_property": ["Our DFT code, r²SCAN+rVV10 single point with Bader charges (22 atoms, 120 k-points, spin-polarised): 12 min on 16 vCPUs (Intel Xeon)."]}}